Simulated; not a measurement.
{"material": "amorphous SiO₂/largely crystalline HfO₂ with an oxide layer of 75% Ca and 25% Zr", "family": "dipole layers between amorphous silica and largely crystalline hafnia", "design": {"dopant": "Ca", "codopant": "Zr", "share": 25}, "added_cations_1e14_per_cm2": {"Ca": 5.44, "Zr": 1.81}, "method": "Learned potentials made this structure. NEP89 quenched the two films, and PET-MAD relaxed them, and then, with every mass set to 25 u, melted the middle of the stack at 5000 K, held it at 3200 K for 4.5 ps, cooled it to 1400 K in 9 ps and then to 100 K, and relaxed it. r²SCAN at 500 eV (PAW, Γ point, dipole correction) then relaxed it for up to 12 steps, towards 0.12 eV/Å. Atoms tagged 0 stayed where the potentials put them, and those tagged 2 moved as one body. The undoped stacks' and crystalline oxides' values were calculated beforehand in the DFT code, with the same PAW files. A threshold shift is the vacuum step of a blank, which is the same stack with a layer of HfO₂, less this stack's.", "check_against_measurements": "This method missed its check: for six elements, differences between mean shifts were 0.32 V off, where 0.25 was allowed and predicting no change gives 0.44. That supports a large change's direction, and not its size. The other quantities are unchecked. No measured shift was compared for Ca. No measured shift was compared for Zr.", "limits": "There is no silicon channel, gate metal or fixed charge, and the layer was put at the interface by hand. The potentials have no explicit long-range electrostatics. PET-MAD's energies favour large dipoles more than r²SCAN's do, so it probably exaggerates differences between layers. The slab's free faces can set its gap. The melt's height is fixed by an assumed volume for each oxide, which the added thickness mostly repeats.", "note": "This is one small glass. Its step scatters from glass to glass by 0.6 to 1.2 V, depending on the layer, so only the mean of many is a prediction. A state's shares are as the DFT code divides it among the atoms, and another division would give other shares.", "zero_of_the_shifts": "The blank only adds HfO₂ to HfO₂, which should shift nothing, yet its vacuum step lies 0.26 ± 0.05 V from that of the stack with no layer, for an unknown cause. So the zero of these shifts is unsure by about that much, and those from the blank were mostly more negative than the measured ones.", "threshold_shift_of_all_cells_V": {"mean": -0.646, "standard_error": 0.07, "cells": 127, "mean_from_the_stack_with_no_layer": -0.382}, "r2SCAN": {"vacuum_step_hafnia_less_silica_eV": -1.354, "slab_gap_eV": 3.711, "highest_filled_state_shares": {"Si": 0.04, "O": 0.94, "Hf": 0.0, "Zr": 0.01, "Ca": 0.01}, "lowest_empty_state_shares": {"Si": 0.0, "O": 0.39, "Hf": 0.61, "Zr": 0.0, "Ca": 0.0}, "threshold_shift_V": -0.43, "largest_force_left_eV_per_angstrom": 0.112, "dopants": {"Ca": {"effective_coordination_number": 5.11, "oxygen_bond_angstrom": 2.381, "share_of_its_oxygens_on_Si": 0.41, "share_of_its_oxygens_on_Hf": 0.69}, "Zr": {"effective_coordination_number": 3.99, "oxygen_bond_angstrom": 1.999, "share_of_its_oxygens_on_Si": 0.67, "share_of_its_oxygens_on_Hf": 0.22}}, "Si_O_Si_bridges": 40, "oxygens_on_one_Si": 16, "O_O_bonds": 0}, "structure_from_the_learned_potentials": {"cell_angstrom": [10.5, 10.5, 29.0], "elements": "Si Si Si O O Si O Si O O O O O Si O Si O Si O O O Si O O Si O O O O O Si Si Si O Si Si O Si O O O O Si O Si O O O O O Si Si O O O Si Si O O O Si O O Si O O O O O O O O O O Hf O Hf Hf Hf O O Hf O O O O O O Hf Hf O Hf Hf O O Hf Hf O O Hf Hf Hf O O O Hf O Hf O Hf Hf O O O O O Hf O O Hf O O O O O O O O O O Hf O O O O O Hf O O Hf O O O Hf O O Zr O O O Ca Ca Zr O Ca O O O Ca Ca Ca O", "tags": "011111111000010101011101111100100011001111100111110000000001000010010111211122221121122112212122121221212111221211121122111121211211222121222221111111111111111111", "positions_angstrom": [[6.223, 4.49, 6.649], [6.208, 4.172, 9.765], [8.59, 2.424, 10.708], [7.436, 9.498, 13.29], [8.303, 5.605, 12.975], [1.198, 5.684, 10.952], [0.958, 5.018, 9.494], [0.864, 4.424, 18.124], [9.767, 3.704, 14.147], [4.187, 0.811, 5.998], [7.568, 8.087, 6.1], [6.368, 3.982, 8.177], [7.666, 4.291, 5.901], [3.996, 6.461, 11.886], [9.73, 7.758, 7.581], [6.562, 9.453, 11.94], [4.166, 2.169, 8.192], [8.275, 9.795, 14.689], [9.373, 4.705, 7.835], [9.037, 1.777, 12.056], [5.02, 9.552, 12.287], [3.455, 9.183, 12.363], [4.89, 8.663, 6.453], [5.241, 2.706, 12.626], [9.792, 5.156, 13.464], [6.693, 5.704, 10.043], [7.005, 8.036, 11.187], [7.032, 0.043, 10.888], [3.679, 10.112, 8.292], [10.27, 10.38, 7.309], [7.501, 0.196, 9.344], [9.988, 9.17, 8.322], [6.169, 7.696, 6.909], [6.127, 0.39, 8.474], [6.172, 7.216, 10.01], [4.188, 2.551, 11.376], [9.416, 6.224, 5.551], [9.2, 7.764, 6.046], [9.77, 3.392, 10.194], [2.65, 2.504, 11.734], [2.67, 10.151, 13.36], [0.266, 5.127, 12.144], [1.188, 8.872, 10.552], [8.571, 9.499, 8.999], [10.389, 3.931, 8.848], [4.64, 7.182, 10.544], [8.334, 1.561, 9.335], [7.238, 3.391, 10.8], [0.778, 7.29, 10.899], [0.163, 9.702, 11.447], [9.216, 4.729, 6.205], [3.746, 9.859, 6.672], [6.428, 7.874, 8.532], [5.076, 3.48, 6.043], [2.205, 9.547, 6.131], [0.645, 10.102, 5.975], [0.906, 2.618, 6.306], [0.977, 9.071, 8.943], [0.717, 1.18, 5.503], [4.755, 3.807, 10.358], [3.995, 2.358, 6.572], [5.842, 6.102, 6.61], [2.51, 2.918, 6.18], [4.596, 0.791, 8.955], [4.518, 1.148, 10.506], [0.59, 2.769, 7.926], [10.373, 3.712, 5.629], [2.727, 9.215, 10.913], [10.183, 8.895, 5.28], [3.388, 7.63, 12.881], [10.406, 6.333, 14.448], [5.143, 5.743, 12.745], [9.726, 4.581, 21.898], [4.521, 0.961, 20.038], [7.894, 4.639, 17.997], [2.138, 5.549, 18.076], [0.977, 0.446, 22.191], [6.226, 8.354, 23.288], [2.722, 3.108, 23.29], [6.226, 9.828, 21.898], [3.497, 3.299, 18.697], [9.729, 1.811, 19.566], [6.225, 1.856, 21.705], [0.869, 8.38, 19.764], [4.213, 5.609, 16.33], [4.474, 1.811, 23.663], [0.976, 1.816, 23.663], [0.971, 0.633, 20.07], [6.367, 1.906, 19.463], [9.726, 3.11, 23.29], [2.727, 9.831, 21.904], [9.763, 7.03, 19.534], [6.223, 3.107, 23.29], [8.009, 5.813, 19.996], [0.976, 7.064, 23.663], [9.729, 8.359, 23.292], [4.478, 9.889, 17.5], [2.726, 1.858, 21.704], [9.644, 8.964, 14.375], [4.476, 0.444, 22.189], [4.473, 5.693, 22.183], [9.413, 7.428, 15.855], [6.229, 7.105, 21.701], [4.381, 6.13, 19.888], [7.972, 1.812, 23.661], [1.033, 9.678, 18.19], [2.948, 8.4, 18.253], [2.695, 1.8, 19.558], [7.977, 7.061, 23.657], [0.975, 5.698, 22.187], [6.446, 7.297, 19.615], [0.972, 4.258, 23.716], [7.97, 0.672, 20.016], [0.841, 3.178, 19.244], [9.982, 0.576, 17.941], [4.474, 4.252, 23.711], [2.473, 0.29, 15.211], [0.917, 5.876, 20.193], [9.732, 1.86, 21.706], [2.726, 8.357, 23.29], [9.947, 5.296, 18.253], [6.277, 6.057, 18.042], [10.123, 8.057, 17.604], [1.565, 9.34, 16.193], [7.974, 4.254, 23.712], [5.732, 8.836, 18.681], [9.728, 9.831, 21.903], [0.724, 3.612, 16.726], [4.229, 0.836, 15.918], [6.225, 4.578, 21.898], [2.472, 7.033, 19.619], [8.198, 3.12, 19.446], [4.477, 7.059, 23.656], [2.724, 7.108, 21.703], [9.736, 7.11, 21.704], [8.188, 8.29, 19.549], [7.974, 5.693, 22.185], [8.181, 6.042, 16.375], [2.723, 4.58, 21.901], [7.976, 0.443, 22.19], [4.478, 9.501, 23.715], [7.974, 9.503, 23.715], [0.978, 9.506, 23.72], [4.47, 4.91, 18.098], [7.714, 8.748, 15.863], [6.177, 0.781, 17.826], [9.912, 2.491, 15.663], [6.035, 3.532, 18.17], [0.959, 1.444, 14.776], [8.319, 0.81, 15.203], [6.269, 2.144, 15.935], [7.931, 9.846, 18.003], [6.486, 4.283, 13.015], [4.543, 8.6, 16.042], [9.393, 7.997, 12.324], [6.431, 4.125, 14.853], [2.748, 5.586, 11.383], [8.374, 3.119, 16.777], [6.041, 6.76, 15.759], [2.765, 7.276, 16.095], [0.79, 1.395, 12.338], [2.638, 0.484, 18.015]]}, "structure_after_r2SCAN": {"cell_angstrom": [10.5, 10.5, 29.0], "elements": "Si Si Si O O Si O Si O O O O O Si O Si O Si O O O Si O O Si O O O O O Si Si Si O Si Si O Si O O O O Si O Si O O O O O Si Si O O O Si Si O O O Si O O Si O O O O O O O O O O Hf O Hf Hf Hf O O Hf O O O O O O Hf Hf O Hf Hf O O Hf Hf O O Hf Hf Hf O O O Hf O Hf O Hf Hf O O O O O Hf O O Hf O O O O O O O O O O Hf O O O O O Hf O O Hf O O O Hf O O Zr O O O Ca Ca Zr O Ca O O O Ca Ca Ca O", "tags": "011111111000010101011101111100100011001111100111110000000001000010010111211122221121122112212122121221212111221211121122111121211211222121222221111111111111111111", "positions_angstrom": [[6.223, 4.49, 6.649], [6.218, 4.143, 9.766], [8.605, 2.39, 10.684], [7.373, 9.398, 13.21], [8.343, 5.622, 13.047], [1.214, 5.642, 10.949], [0.973, 4.993, 9.485], [0.663, 4.086, 18.019], [9.688, 3.548, 14.012], [4.187, 0.811, 5.998], [7.568, 8.087, 6.1], [6.368, 3.982, 8.177], [7.666, 4.291, 5.901], [4.003, 6.394, 11.866], [9.73, 7.758, 7.581], [6.494, 9.42, 11.885], [4.166, 2.169, 8.192], [8.213, 9.572, 14.602], [9.373, 4.705, 7.835], [9.056, 1.688, 11.997], [4.961, 9.521, 12.265], [3.407, 9.118, 12.385], [4.89, 8.663, 6.453], [5.242, 2.647, 12.617], [9.823, 5.055, 13.476], [6.706, 5.675, 10.042], [6.952, 8.008, 11.138], [6.998, 0.023, 10.864], [3.679, 10.112, 8.292], [10.27, 10.38, 7.309], [7.498, 0.189, 9.334], [9.988, 9.17, 8.322], [6.169, 7.696, 6.909], [6.127, 0.39, 8.474], [6.142, 7.171, 9.977], [4.18, 2.519, 11.373], [9.416, 6.224, 5.551], [9.2, 7.764, 6.046], [9.755, 3.399, 10.188], [2.642, 2.483, 11.716], [2.59, 10.025, 13.399], [0.268, 5.109, 12.142], [1.178, 8.827, 10.543], [8.571, 9.499, 8.999], [10.389, 3.931, 8.848], [4.609, 7.107, 10.501], [8.327, 1.555, 9.304], [7.248, 3.357, 10.8], [0.801, 7.239, 10.863], [0.115, 9.625, 11.417], [9.216, 4.729, 6.205], [3.746, 9.859, 6.672], [6.428, 7.874, 8.532], [5.076, 3.48, 6.043], [2.205, 9.547, 6.131], [0.645, 10.102, 5.975], [0.906, 2.618, 6.306], [0.977, 9.071, 8.943], [0.717, 1.18, 5.503], [4.769, 3.781, 10.367], [3.995, 2.358, 6.572], [5.842, 6.102, 6.61], [2.51, 2.918, 6.18], [4.596, 0.791, 8.955], [4.514, 1.127, 10.505], [0.59, 2.769, 7.926], [10.373, 3.712, 5.629], [2.705, 9.183, 10.923], [10.183, 8.895, 5.28], [3.379, 7.55, 12.859], [10.514, 6.058, 14.591], [5.17, 5.7, 12.728], [9.496, 4.165, 21.723], [4.278, 0.504, 19.809], [7.676, 4.317, 17.8], [1.947, 5.197, 17.933], [0.747, 0.03, 22.016], [5.996, 7.938, 23.112], [2.492, 2.691, 23.115], [5.996, 9.412, 21.723], [3.354, 2.98, 18.718], [9.507, 1.45, 19.402], [5.995, 1.439, 21.53], [0.645, 7.981, 19.646], [3.976, 5.295, 16.159], [4.244, 1.395, 23.488], [0.745, 1.4, 23.488], [0.771, 0.231, 19.893], [6.152, 1.552, 19.28], [9.495, 2.693, 23.115], [2.497, 9.415, 21.729], [9.536, 6.656, 19.39], [5.992, 2.69, 23.114], [7.766, 5.411, 19.816], [0.745, 6.648, 23.488], [9.498, 7.942, 23.117], [4.297, 9.563, 17.403], [2.496, 1.442, 21.529], [9.534, 8.678, 14.249], [4.245, 0.028, 22.014], [4.243, 5.276, 22.008], [9.267, 7.172, 15.75], [5.998, 6.688, 21.526], [4.172, 5.771, 19.714], [7.741, 1.395, 23.486], [0.813, 9.315, 18.084], [2.741, 8.156, 18.206], [2.481, 1.432, 19.379], [7.746, 6.645, 23.482], [0.744, 5.281, 22.012], [6.216, 6.908, 19.458], [0.741, 3.842, 23.541], [7.745, 0.312, 19.867], [0.638, 2.812, 19.116], [9.754, 0.217, 17.817], [4.244, 3.836, 23.536], [2.262, 0.044, 15.296], [0.706, 5.474, 20.017], [9.501, 1.444, 21.531], [2.496, 7.94, 23.115], [9.737, 4.936, 18.105], [6.037, 5.701, 17.858], [9.874, 7.759, 17.532], [1.306, 8.974, 16.076], [7.744, 3.837, 23.537], [5.567, 8.464, 18.51], [9.498, 9.414, 21.728], [0.573, 3.27, 16.623], [4.097, 0.553, 15.848], [5.994, 4.162, 21.723], [2.258, 6.672, 19.458], [7.972, 2.735, 19.226], [4.247, 6.643, 23.481], [2.494, 6.692, 21.528], [9.506, 6.694, 21.529], [7.959, 7.893, 19.468], [7.744, 5.277, 22.01], [8.01, 5.822, 16.284], [2.492, 4.164, 21.726], [7.745, 0.026, 22.015], [4.247, 9.085, 23.54], [7.744, 9.086, 23.54], [0.748, 9.09, 23.545], [4.255, 4.565, 17.911], [7.592, 8.548, 15.744], [6.03, 0.44, 17.67], [9.75, 2.25, 15.485], [5.82, 3.174, 17.932], [0.829, 1.213, 14.684], [8.295, 0.594, 15.074], [6.079, 1.87, 15.789], [7.731, 9.458, 17.922], [6.501, 4.204, 12.987], [4.289, 8.293, 15.941], [9.264, 7.914, 12.144], [6.356, 4.012, 14.809], [2.757, 5.505, 11.389], [8.194, 2.844, 16.58], [5.827, 6.466, 15.624], [2.492, 6.932, 15.817], [0.809, 1.284, 12.313], [2.352, 0.224, 17.723]]}, "run_times": ["melt and quench of 2 cells with the learned potential PET-MAD, 64 runs (162 atoms): 1,955 to 5,903 s each on 4 vCPUs (AMD EPYC, Intel Xeon).", "r²SCAN relaxation, 127 runs (162 atoms): 81 to 926 s each on 16 vCPUs (AMD EPYC, Intel Xeon).", "HSE06 single point, 4 runs (162 atoms): 489 to 983 s each on 16 vCPUs (AMD EPYC, Intel Xeon)."]}